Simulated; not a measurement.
{"formula": "C12H7Cl3", "space_group": "P-1", "property": "band gap", "method": {"name": "HSE06, without phonons or spin–orbit coupling, but for the values that name the coupling", "program": "dft", "known_error": ""}, "notes": ["Coordinates of k are in the reciprocal axes of the conventional cell."], "values": {"band_gap_eV": 3.92, "gap_type": "indirect", "valence_top_at": "zone-boundary point k = (0, 0.5, 0)", "conduction_bottom_at": "zone-boundary point k = (−0.5, 0.5, 0.5)", "least_direct_gap_eV": 4.19, "least_direct_gap_at": "zone-boundary point k = (0, 0.5, −0.5)", "band_gap_with_spin_orbit_eV": 3.92}, "structure": {"cell": {"a": 3.771, "b": 11.356, "c": 12.99, "alpha": 109.76, "beta": 93.7, "gamma": 98.73}, "sites": [["C", "2i", -0.0053, 0.0555, 0.2018], ["C", "2i", 0.0405, 0.7055, 0.8674], ["C", "2i", 0.0447, 0.2886, 0.2373], ["C", "2i", 0.0563, 0.8243, 0.7315], ["C", "2i", 0.072, 0.0473, 0.7629], ["C", "2i", 0.0831, 0.402, 0.1078], ["C", "2i", 0.1771, 0.8101, 0.6292], ["C", "2i", 0.1922, 0.0323, 0.661], ["C", "2i", 0.2448, 0.9132, 0.5941], ["C", "2i", 0.2505, 0.3986, 0.3167], ["C", "2i", 0.2933, 0.5085, 0.1878], ["C", "2i", 0.3739, 0.5071, 0.2935], ["H", "2i", 0.015, 0.4028, 0.026], ["H", "2i", 0.0211, 0.1389, 0.8145], ["H", "2i", 0.0988, 0.0434, 0.1239], ["H", "2i", 0.2216, 0.7177, 0.5771], ["H", "2i", 0.244, 0.1133, 0.6342], ["H", "2i", 0.3224, 0.3982, 0.3986], ["H", "2i", 0.3408, 0.9002, 0.5148], ["Cl", "2i", 0.3149, 0.8312, 0.9719], ["Cl", "2i", 0.3684, 0.3621, 0.604], ["Cl", "2i", 0.4513, 0.6401, 0.1548]], "relaxed_in": "r²SCAN+rVV10", "starting_structure": "a measured one from the Crystallography Open Database"}, "ground_state": {"method": "r²SCAN+rVV10", "program": "dft", "energy_above_hull_meV_per_atom": 193, "band_gap_eV": 3.21, "magnetic_order": "none"}, "notes_on_the_results": {"notes": ["Spin–orbit coupling doesn't change the gap in r²SCAN on this structure, and so is taken not to change HSE06's."]}, "run_times": {"this_property": ["HSE06 single point with band energies (44 atoms, 16 k-points, bands at 4 k-points): 21 s on 32 vCPUs (AMD EPYC).", "r²SCAN single point, 2 runs (44 atoms): 8 s (20 k-points) and 10 s (90 k-points) on 16 vCPUs (AMD EPYC).", "r²SCAN single point with band energies, 3 runs (44 atoms, 20 k-points): from 8 s (bands at 15 k-points) to 17 s (bands at 51 k-points) on 16 vCPUs (AMD EPYC), summing to 36 s.", "r²SCAN+SOC single point with band energies (44 atoms, 20 k-points, with a search for the band edges over many further k-points): 22 s on 16 vCPUs (AMD EPYC).", "Together these used 31 vCPU-minutes.", "Of these, the runs added for a study of the band edges with spin–orbit coupling (methods run: r²SCAN, r²SCAN+SOC) used 20 vCPU-minutes.", "A calculation may also rest on runs that weren't added for it."]}}